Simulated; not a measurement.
{"formula": "CuSCN", "space_group": "P6_3mc", "property": "band gap", "method": {"name": "HSE06, without phonons or spin–orbit coupling, but for the values that name the coupling", "program": "dft", "known_error": "In our tests on 80 compounds of Cu or Ag, HSE06 missed the measured gap by 0.35 eV on average, and was usually too narrow."}, "values": {"band_gap_eV": 3.2, "gap_type": "indirect", "valence_top_at": "Γ", "conduction_bottom_at": "K", "least_direct_gap_eV": 3.63, "least_direct_gap_at": "Γ", "band_gap_with_spin_orbit_eV": 3.18}, "measured": ["Measured: band gap 3.6 eV.", "Measured on CuSCN (rhombohedral beta-CuSCN, R3m): smallest direct gap 3.84 eV (film, UV-vis absorption)."], "structure": {"cell": {"a": 3.789, "c": 10.915}, "sites": [["Cu", "2b", "1/3", "2/3", 0], ["C", "2b", "1/3", "2/3", 0.2793], ["N", "2b", "1/3", "2/3", 0.1726], ["S", "2b", "1/3", "2/3", 0.4315]], "relaxed_in": "r²SCAN", "starting_structure": "a calculated one from the Materials Project"}, "ground_state": {"method": "r²SCAN", "program": "dft", "energy_above_hull_meV_per_atom": 286, "band_gap_eV": 2.17, "magnetic_order": "none"}, "notes_on_the_results": {"notes": ["The gap with spin–orbit coupling is HSE06's, less the 0.02 eV that the coupling takes from the gap in r²SCAN on this structure."]}, "run_times": {"this_property": ["HSE06 single point with band energies (8 atoms, 108 k-points, bands at 2 k-points): 21 s on 16 vCPUs (AMD EPYC).", "r²SCAN+SOC single point with band energies (8 atoms, 108 k-points, with a search for the band edges): 46 s on 16 vCPUs (AMD EPYC).", "Together these used 18 vCPU-minutes.", "Of these, the runs added for a study of the band edges with spin–orbit coupling used 12 vCPU-minutes."]}}